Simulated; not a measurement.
{"formula": "Cs2TlAsCl6", "space_group": "P2_1/c", "property": "orbital make-up of the electronic states", "method": {"name": "r²SCAN+rVV10, with Löwdin's projections of the states", "program": "our DFT code", "known_error": "In our tests on 61 crystals, our DFT code and VASP agreed within 0.05 eV on a centre and 1 point on a share nine times in ten, but another choice of orbitals often changes a share by 10 to 60% of itself, and typically moves a centre by 0.1 eV, or by 0.3 for an early metal's d and 0.7 for a metal's p."}, "notes": ["Our DFT code projects the states on free atoms' orbitals, made orthogonal by Löwdin's method, and our own script averages over energy, so counts and shares are approximate.", "A shell's centre is the mean energy of the middle 80% of its filled states, over all its element's atoms, and its marks are the means around their 10% and 90% points. Its count includes its share of the bonds, so a formally empty shell has one too.", "Energies are from the valence-band top, and states are counted down to −17 eV. A shell may have gaps between its marks, so its centre is a mean and needn't be a level. Weight in a distant band can pull a mark far out, and the centre too.", "The shares of the highest filled and the lowest empty state are means over any states that are degenerate with them. Those within 0.3 eV can differ, since a flatter band nearby can outweigh that state.", "The rest of the states lies in shells that aren't named, such as most elements' outer s, or in no orbital, as between the atoms. Most metals' empty p shells aren't projected on, so their neighbours' counts and shares take in part of that weight.", "The empty d shell of Cs isn't projected on, so the other atoms' shares take in part of that weight.", "These states are calculated without spin–orbit coupling, which would split Cs 5p and Tl 6p.", "The remaining notes are on the crystal's structure and ground state.", "Without spin–orbit coupling, the gap in r²SCAN+rVV10 of a halide of Tl or Pb is typically about 10% too narrow.", "With spin–orbit coupling a gap in r²SCAN+rVV10 is usually too narrow, so it needn't be nearer the real one than the gap without."], "values": {"filled_shells": {"Cs 5p": {"electrons_per_atom": 6.0, "centre_eV": -8.37, "lower_mark_eV": -8.4, "upper_mark_eV": -8.3}, "Tl 6s": {"electrons_per_atom": 1.9, "centre_eV": -4.44, "lower_mark_eV": -6.7, "upper_mark_eV": -1.3}, "Tl 6p": {"electrons_per_atom": 0.9, "centre_eV": null, "lower_mark_eV": null, "upper_mark_eV": -2.3}, "As 4s": {"electrons_per_atom": 1.9, "centre_eV": -10.44, "lower_mark_eV": -16.5, "upper_mark_eV": -1.7}, "As 4p": {"electrons_per_atom": 2.2, "centre_eV": null, "lower_mark_eV": null, "upper_mark_eV": -3.9}, "Cl 3p": {"electrons_per_atom": 5.5, "centre_eV": -3.41, "lower_mark_eV": -5.5, "upper_mark_eV": -2.4}}, "shares_within_0.3_eV_of_the_valence_band_top_percent": {"Cl 3p": 56, "Tl 6s": 24, "As 4s": 13, "As 4p": 3, "Tl 6p": 2, "the rest": 2}, "shares_within_0.3_eV_of_the_conduction_band_bottom_percent": {"As 4p": 44, "Tl 6p": 29, "Cl 3p": 14, "the rest": 13}, "shares_of_the_highest_filled_state_percent": {"Cl 3p": 59, "Tl 6s": 26, "As 4s": 14, "the rest": 1}, "shares_of_the_lowest_empty_state_percent": {"As 4p": 44, "Tl 6p": 32, "Cl 3p": 10, "the rest": 13}}, "structure": {"cell": {"a": 7.739, "b": 7.637, "c": 13.344, "beta": 125.42}, "sites": [["Cs", "4e", 0.2512, 0.0127, 0.7501], ["Tl", "2a", 0, 0, 0], ["As", "2d", 0.5, 0, 0.5], ["Cl", "4e", 0.24, -0.0031, 0.272], ["Cl", "4e", 0.2744, 0.7114, 0.0184], ["Cl", "4e", 0.3055, 0.2522, 0.0141]], "relaxed_in": "r²SCAN+rVV10", "starting_structure": "a calculated one from the Alexandria database"}, "ground_state": {"method": "r²SCAN+rVV10", "program": "our DFT code", "energy_above_hull_meV_per_atom": 33, "magnetic_order": "none"}, "notes_on_the_results": {"notes": ["Part of Tl 6p lies far down, among the s bands, which pull its lower mark down to −16.0 eV, and can pull its centre too, which comes out at −7.16 eV, so neither is given as a value.", "Part of As 4p lies far down, among the s bands, which pull its lower mark down to −15.9 eV, and can pull its centre too, which comes out at −6.75 eV, so neither is given as a value.", "The highest energy at which Cs 5p holds most of the states is −8.27 eV, and the next band begins 1.40 eV above that."]}, "run_times": {"this_property": ["Our DFT code, r²SCAN+rVV10 single point with density of states (20 atoms, 48 k-points, 280-point k-mesh for the density of states): 63 s on 16 vCPUs (Intel Xeon)."]}}